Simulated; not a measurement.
{"formula": "LaAgSn2", "space_group": "P4/nmm", "property": "relaxed structure and formation energy", "method": {"name": "r²SCAN", "program": "dft", "known_error": "On alloys and other crystals with few anions or none in our tests, it missed measured formation enthalpies by 0.05 eV per atom and volumes by 1.5% on average. Its competing phases and elements may have used any of our builds. Put on one zero, their energies agreed within 0.13 meV per atom in nine of ten, but about one magnetic run in fifty ended in another state."}, "notes": ["A learned potential took the relaxation's first steps, and DFT finished it. No distortion of lower symmetry was looked for, except any that an order of spins or orbitals brings, so the crystal may be unstable against one.", "The values with spin–orbit coupling rest on a further run, with no atom moved. All the others leave it out.", "The hull is built from a list of measured and predicted phases of these elements, in the same method. Most of those were relaxed by a learned potential and then loosely by DFT, which in a few left the potential's cell as it was.", "In our tests the cohesive energies of 22 transition metals missed by 0.4 eV per atom on average, and a compound carries its elements' errors in proportion.", "The states at the Fermi level are averaged over about 0.1 eV.", "A label such as Sn1 counts that element's sites, in the structure's order.", "The formation energy is relative to double hcp La, fcc Ag and grey Sn.", "r²SCAN puts grey tin, the reference for Sn, about 0.1 eV per atom too far below white tin, the metal (against the real difference in Mehl et al., arXiv:2010.07168). So a metal's formation energy can be about 0.1 eV too high for each Sn atom, as our fit to measured intermetallics also finds, with a wide scatter. That changes its energy above the hull only where elemental Sn is a competing phase."], "structure": {"origin_choice": 2, "cell": {"a": 4.572, "c": 10.172}, "sites": [["La", "2c", 0.25, 0.25, 0.2451], ["Ag", "2a", 0.75, 0.25, 0], ["Sn", "2b", 0.75, 0.25, 0.5], ["Sn", "2c", 0.25, 0.25, 0.8276]], "relaxed_in": "r²SCAN", "before_relaxation": {"source": "a calculated one from the Alexandria database", "space_group": "P4/nmm", "origin_choice": 2, "cell": {"a": 4.605, "c": 10.011}, "sites": [["La", "2c", 0.25, 0.25, 0.2435], ["Ag", "2a", 0.75, 0.25, 0], ["Sn", "2b", 0.75, 0.25, 0.5], ["Sn", "2c", 0.25, 0.25, 0.8182]]}}, "values": {"formation_energy_eV_per_atom": -0.499, "energy_above_hull_meV_per_atom": 85, "cohesive_energy_eV_per_atom": 3.83, "band_gap_eV": 0.0, "states_at_fermi_level_per_eV_per_atom": 0.47, "unenhanced_sommerfeld_coefficient_mJ_per_K2_per_mol_of_atoms": 1.1, "density_g_per_cm3": 7.56, "volume_Å3_per_atom": 26.57, "magnetic_order": "none", "formation_energy_with_spin_orbit_eV_per_atom": -0.501, "band_gap_with_spin_orbit_eV": 0.0, "states_at_fermi_level_with_spin_orbit_per_eV_per_atom": 0.48, "dimensions_of_bonding": 3, "is_polar": false, "nearest_neighbours_Å": {"Ag–Sn": 2.88, "Sn–Sn": 3.23, "La–Sn": 3.32}, "neighbours": {"La": "8 Sn (4 at 3.32 and 4 at 3.46 Å) and 4 Ag at 3.38 Å [distorted cuboctahedron]", "Ag": "4 Sn at 2.88 Å, 4 Ag at 3.23 Å and 4 La at 3.38 Å", "Sn1": "4 Sn at 3.23 Å and 4 La at 3.46 Å", "Sn2": "4 Ag at 2.88 Å and 4 La at 3.32 Å"}, "lowest_mixture_of_other_formulas": [{"formula": "La3Ag4Sn4", "space_group": "Immm", "share_of_atoms": 0.474, "formation_energy_eV_per_atom": -0.645, "structure_is_from": "the Materials Project"}, {"formula": "La2Ag3Sn6", "space_group": "Cmcm", "share_of_atoms": 0.284, "formation_energy_eV_per_atom": -0.433, "structure_is_by_analogy": true}, {"formula": "La2Sn5", "space_group": "Cmmm", "share_of_atoms": 0.241, "formation_energy_eV_per_atom": -0.641, "structure_is_from": "the Materials Project"}], "energy_above_that_mixture_meV_per_atom": 85}, "notes_on_the_results": {"notes": ["Another structure of this formula, one built by analogy with a form of LaAgSi₂, in space group Cmcm, lies 6 meV per atom above the crystal.", "No lower state came from starting with parallel or opposed spins."]}, "run_times": {"relaxation_and_ground_state": ["The learned potential PET-MAD, first guess at the structure, which DFT may not use (8 atoms): 7 s on 4 vCPUs (AMD EPYC).", "r²SCAN single point, 8 runs: from 10 s (8 atoms, 144 k-points, light settings) to 58 s (16 atoms, 72 k-points, spin-polarised, light settings) on 4 vCPUs (Intel Xeon), summing to 3.5 min.", "r²SCAN single point, 2 runs (16 atoms, 72 k-points, spin-polarised, light settings): 14 to 18 s each on 16 vCPUs (Intel Xeon).", "r²SCAN relaxation (8 atoms, 192 k-points, 5 steps): 24 s on 4 vCPUs (Intel Xeon).", "r²SCAN single point with band energies (8 atoms, 216 k-points, bands at 121 k-points): 16 s on 16 vCPUs (Intel Xeon).", "r²SCAN single point with density of states (8 atoms, 147 k-points, 1,176-point k-mesh for the density of states): 33 s on 4 vCPUs (Intel Xeon).", "r²SCAN+SOC single point with density of states (8 atoms, 147 k-points, 1,176-point k-mesh for the density of states): 35 s on 16 vCPUs (Intel Xeon).", "Together these used 40 vCPU-minutes."]}}